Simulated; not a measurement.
{"formula": "AsP", "space_group": "C2/m", "property": "point defect", "of": {"defect": "Ge on P's site"}, "method": {"name": "HSE06 supercell at one k-point, with the atoms held where r²SCAN+rVV10 left them after a search in PBEsol, and corrected for its size", "program": "VASP 6.6.1, with our DFT code for the band gap and the permittivities, and pydefect 0.10.1 for the correction", "known_error": "Only two deep acceptors' levels were checked, which were 0.06 and 0.13 eV deeper than measured; those tests had no host whose gap r²SCAN closes."}, "notes": ["Charges from +1 to −3 were calculated, in a supercell of 48 atoms whose images lie 11.0 Å apart. There, at one mean-value k-point, away from Γ, VASP relaxed 13 defect structures with PBEsol, and then, with r²SCAN+rVV10, the best at each charge that the defect held. A relaxation stops, often at its first step in the second functional, once it is predicted to gain under 4 meV more in the first or 8 meV in the second, and that gain is counted. One that runs out of steps may have up to 50 meV left. The size correction (after Kumagai and Oba) uses a static permittivity of 5.8 to 10.9 by axis, from our DFT code's perturbation theory with r²SCAN. That functional gives this crystal next to no gap, so the permittivity is a rough one, from a coarse k-mesh that avoids the points of high symmetry, and with the response to a field in HSE06."], "caution": "Some of these results are doubtful; see the notes after them.", "structure": {"cell": {"a": 10.958, "b": 3.417, "c": 5.94, "beta": 122.3}, "sites": [["As", "4i", 0.1722, 0, 0.338], ["P", "4i", 0.3127, 0, 0.143]], "relaxed_in": "r²SCAN+rVV10", "starting_structure": "a calculated one from the Alexandria database"}, "values": {"host_band_gap_eV": 0.27, "stable_charges": [1, 0], "further_charges_may_be_stable": true, "transition_levels": [{"charges": "+1/0", "above_valence_band_eV": 0.05, "below_conduction_band_eV": 0.22}]}, "ground_state": {"method": "r²SCAN+rVV10", "program": "our DFT code", "energy_above_hull_meV_per_atom": 56, "magnetic_order": "none"}, "notes_on_the_results": {"notes": ["VASP then ran HSE06 on three of the defect's structures and on the perfect cell, with the atoms held. Those are the states that were stable in r²SCAN or might become so, and the hybrid hasn't tested any other charge. The valence-band top is the perfect cell's highest level, moved by r²SCAN's step from its k-point to the true top, and the gap of 0.3 eV is HSE06's by our DFT code.", "As the Fermi level rises through the gap, the defect's charge goes from +1 to 0. (+1/0) lies 0.05 eV above the valence-band top and 0.22 eV below the conduction-band bottom. No negative state was found to be stable in the gap (though the crossing (0/−1) lies only 0.08 eV inside the conduction band).", "Counting from the valence-band top, the study from r²SCAN+rVV10's energies, in the same gap, has (+1/0) at 0.07 eV.", "At a charge of 0, with one unpaired electron, it has 2 P at 2.45 Å and 1 As at 2.51 Å, where P had 2 P at 2.28 Å and 1 As at 2.37 Å, and lies 0.3 Å off the site. At a charge of +1, it has 2 P at 2.43 Å and 1 As at 2.49 Å, where P had 2 P at 2.28 Å and 1 As at 2.37 Å, and lies 0.3 Å off the site.", "By a count of its electrons this Ge is a single acceptor, with a closed shell at a charge of −1. That misses being stable by no more than this method can err, so it may well be stable. Only the nearest neighbours are listed, so longer bonds may be left out.", "The level (+1/0) lies so near the valence-band top that the charge +1 may not be stable.", "In r²SCAN+rVV10 the crystal's bands meet or nearly do, so its step to the valence-band top is rough.", "The remaining notes are on the crystal's structure and ground state.", "Another structure of this formula, one from the Materials Project in space group C2/m too but with its atoms arranged differently, lies 31 meV per atom below the crystal.", "The ground state's bands, in r²SCAN+rVV10, touch or overlap only slightly, and that functional can close a real gap."]}, "run_times": {"this_property": ["Our DFT code, r²SCAN single point, 2 runs (4 atoms): 4 s (108 k-points) and 8 s (384 k-points) on 4 vCPUs (AMD EPYC).", "Our DFT code, r²SCAN single point (4 atoms, 2,304 k-points): 10 s on 16 vCPUs (AMD EPYC).", "Our DFT code, r²SCAN single point with band energies, 2 runs (4 atoms, 560 k-points): 8 s (bands at 614 k-points) and 15 s (bands at 2,242 k-points) on 16 vCPUs (AMD EPYC).", "Our DFT code, r²SCAN single point with band energies, 3 runs (4 atoms): from 7 s (225 k-points, bands at 4 k-points) to 11 s (560 k-points, bands at 30 k-points) on 4 vCPUs, summing to 27 s.", "Our DFT code, HSE06 single point with band energies, 4 runs (4 atoms, 189 k-points): from 63 s (bands at 5 k-points) to 99 s (bands at 11 k-points) on 16 vCPUs (Intel Xeon), summing to 5.5 min.", "Our DFT code, r²SCAN DFPT permittivity and Born charges with their ground state (4 atoms, 108 k-points): 3.5 min on 4 vCPUs (Intel Xeon).", "Our DFT code, HSE06 DFPT permittivity and Born charges with their ground state (4 atoms, 108 k-points): 27 min on 16 vCPUs (Intel Xeon).", "Our DFT code, r²SCAN DFPT Γ-point phonons with their ground state (4 atoms, 108 k-points): 15 s on 16 vCPUs (Intel Xeon).", "pydefect, finite-size charge corrections, 15 runs: 2 to 3 s each on 4 vCPUs (AMD EPYC), summing to 33 s.", "Its runs, timed or not, include those on the perfect crystal, and the semilocal search for the defect's structures."]}}